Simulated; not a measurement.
{"formula": "Ge3N4", "space_group": "P31c", "property": "point defect", "of": {"defect": "Al on Ge's site", "site": ["Ge", "6c", 0.0859, 0.8326, 0.2963]}, "method": {"name": "r²SCAN supercell at one k-point, searched from several starting structures in PBEsol, relaxed in VASP, given its energies by single points in our DFT code, corrected for its size, and set against HSE06's band edges", "program": "VASP 6.6.1 for the supercells' structures, with our DFT code for their energies, our DFT code for the band edges and the permittivity, and pydefect 0.10.1 for the correction", "known_error": "Twenty-four acceptors' levels were 0.26 eV from measured ones on average, and mostly too deep; formation energies were 0.5 eV off for Schottky and Frenkel pairs, nearly all in halides, and a like calculation of neutral oxygen vacancies was 0.8 eV off. All those tests but the oxygen vacancies' had VASP's energies for the supercells, and not our DFT code's. The cells weren't relaxed again in our DFT code, which would usually change the energies only slightly."}, "notes": ["The remaining notes are on the crystal's structure and ground state.", "The gap in r²SCAN is typically 20 to 30% too narrow, by our tests."], "caution": "Some of these results are doubtful; see the notes after them.", "structure": {"cell": {"a": 8.215, "c": 5.94}, "sites": [["Ge", "6c", 0.0823, 0.5115, 0], ["Ge", "6c", 0.0859, 0.8326, 0.2963], ["N", "2a", 0, 0, 0.2972], ["N", "2b", "1/3", "2/3", 0.9391], ["N", "6c", 0.0032, 0.6835, 0.0428], ["N", "6c", 0.0447, 0.3884, 0.2722]], "relaxed_in": "r²SCAN", "starting_structure": "a calculated one from the Materials Project"}, "values": {"host_band_gap_eV": 3.8, "stable_charges": null, "transition_levels": [{"charges": "0/-1", "above_valence_band_eV": null, "below_conduction_band_eV": null}], "formation_energy_with_fermi_level_at_valence_band_top_eV": {"0": 1.67, "-1": 2.59}, "formation_energy_with_fermi_level_in_mid_gap_eV": 0.69, "growth_for_these_energies": {"chemical_potentials_from_elements_at_0_K_eV": {"Al": -2.98, "Ge": 0.0}, "in_equilibrium_with": ["elemental Ge", "solid AlN from the Materials Project"]}, "unpaired_electrons": {"0": 1, "-1": 0}}, "ground_state": {"method": "r²SCAN", "program": "our DFT code", "energy_above_hull_meV_per_atom": 0, "magnetic_order": "none"}, "notes_on_the_results": {"notes": ["Charges from +1 to −1 were calculated, in a supercell of 84 atoms whose images lie 10.1 Å apart. There, at one mean-value k-point, away from Γ, VASP relaxed ten defect structures with PBEsol, and then, with r²SCAN, the best at each charge that the defect held. A relaxation stops, often at its first step in the second functional, once it is predicted to gain under 4 meV more in the first or 8 meV in the second, and that gain is counted. One that runs out of steps may have up to 50 meV left. The size correction (after Kumagai and Oba) uses a static permittivity of 9.1 to 9.2 by axis. Of two sites it is on the one that is lowest at a charge of −1, by 0.13 eV in PBEsol. Its other charges were started only there, and on another site its levels may differ.", "Aligned by the mean electrostatic potential, HSE06's valence-band top lies 0.63 eV below r²SCAN's, and its conduction-band bottom 0.32 eV above r²SCAN's, whose gap is 2.84 eV with the supercell's settings. Unless it is said below, a deep level stays put while those edges move, so its depth changes by that edge's shift.", "The formation energies and levels are from single points in our DFT code with r²SCAN, at the same k-point, on the structures that VASP relaxed: the perfect cell's and the defect's at charges of +1, 0 and −1, and also as the trapped hole distorts it. The elements' energies are our DFT code's too, as the chemical potentials are. The structures, the spins, the orbitals that decide which states count and the relaxation that follows a capture are VASP's. So are r²SCAN's own gap and band edges above.", "It isn't known whether the defect can turn positive.", "At a charge of −1, it has 4 N at 1.83 Å, where Ge had 4 N at 1.84 Å. At a charge of 0, with one unpaired electron and 67% of the atoms' spin on three N, it has 4 N at 1.81 to 1.87 Å, where Ge had 4 N at 1.84 Å.", "By these energies the crystal can't form from N₂ at 1000 K and 1 bar (−1.03 eV for N), so the growth that needs the least of that gas is taken, whether or not it is the best.", "The following capture's numbers are only for information, and aren't settled, since its level may in truth be shallow. At a charge of 0 the defect can capture an electron from the conduction-band bottom, which frees 2.88 eV. The atoms then move, and give 0.38 eV to phonons, so the emission peaks at 2.50 eV. Of that relaxation, 0.17 eV is the correction for the cell's size, mostly for the ions' polarisation beyond it. The motion and its forces are only those within the cell. By the forces that set off that motion, the phonons' mean energy is 66 meV, and so the Huang–Rhys factor is 5.8. That makes the band 0.37 eV wide at half its height in the cold, and 0.40 eV at 300 K. The two states' parabolas cross 4.1 eV up, which is the classical barrier to capture without light. Any error in HSE06's gap passes into these energies. Stiff modes rule the phonons' mean energy, so the Huang–Rhys factor is a lower bound. In our tests in GaN, this method's emission peaks were 0.15 to 0.9 eV too low.", "With the Fermi level less than 1.20 eV below the conduction-band bottom its energy is below zero, so it would form until it had pushed the Fermi level back.", "Only the nearest neighbours are listed, so longer bonds may be left out. HSE06 often makes so wide a gap too narrow, by a few tenths of an eV or, in the widest, by over 2 eV, so levels may lie further from one edge or both than is given, and one just inside the true gap may be missed. The edges' error also passes into the formation energies of charged states, and of those with a shallow or localised carrier.", "With two or more holes, this defect may have a lower structure than the search found, since the atoms around it can then bond or move in more ways than were tried. So the values that this is likeliest to change aren't given, and the others are for the structures that were found."]}, "run_times": {"this_property": ["Our DFT code, r²SCAN single point, 6 runs: from 20 s (28 atoms, 36 k-points) to 2.6 min (84 atoms, 1 k-point, spin-polarised, charged cell) on 4 vCPUs, summing to 8.4 min.", "Our DFT code, HSE06 single point with band energies (28 atoms, 36 k-points, bands at 1 k-point): 1.8 min on 16 vCPUs (AMD EPYC).", "Our DFT code, r²SCAN single point with band energies, 2 runs (28 atoms, 80 k-points): 23 s (bands at 4 k-points) and 66 s (bands at 13 k-points) on 4 vCPUs.", "Our DFT code, r²SCAN DFPT Γ-point phonons, permittivity and Born charges with their ground state (28 atoms, 80 k-points, further k-points of its own for the field's response): 2.8 min on 16 vCPUs (AMD EPYC).", "pydefect, finite-size charge corrections, 17 runs: 3 to 5 s each on 4 vCPUs (AMD EPYC), summing to 54 s.", "Its runs, timed or not, include those on the perfect crystal, and any on an element, but not those behind its hull of competing phases."]}}